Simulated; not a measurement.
{"material": "amorphous Si₂Y₂O₇ on 4H-SiC", "family": "amorphous insulators on GaN and silicon carbide", "design": {"channel": "4H-SiC", "host": "Y", "guest": "Si", "share": 0.5, "nitrogen": 0}, "what": "one periodic stack of amorphous Si₂Y₂O₇ and 4H-SiC(0001), with two interfaces", "formula": "Y18C120H24O75Si138", "method": "Quenched from the melt with the learned potential PET-MAD, and partly relaxed in r²SCAN with the channel's inner planes held. The barriers use this stack's line-up, HSE06 edges for the channel, and dielectric-dependent PBE0 edges for the vibrating glass. The channel is two mirrored halves, whose backs are capped with hydrogen and face each other across a gap.", "check_against_measurements": {"summary": "Barriers for holes were compared with 18 photoemission values from three groups, mostly of simple oxides on GaN. A change of insulator within one group's values was 0.63 eV off, against 1.03 eV for predicting no change, but among the metal oxides alone it was hardly better than predicting no change. Barriers for electrons failed the same check (1.6 eV off, no better than no change), and oxynitrides, the interface's own dipole and the other properties are unchecked.", "properties": {"barrier for holes": {"bar": "missed, with an error in a change of 0.63 eV, where 0.5 was allowed and predicting no change gives 1.03", "least_change_taken_as_resolved": "0.65 eV"}}, "failed": {"barrier for electrons": "an error in a change of 1.63 eV, against a bar of 0.50 and 1.60 for predicting no change"}}, "known_limit": "Against 12 measured cases on GaN and SiC, ten of this method's conduction edges were within about 0.8 eV, as often high as low. MgO's was about 3 eV too low, and that of an oxide of Al and Ti 1.5 eV too high. So a change in the barrier for electrons between insulators was no better than predicting none.", "caveats": ["By our own rule, a cell is partly crystallised if its cations' strongest Bragg peak is over half a perfect crystal's. Glassy ones have 0.15 to 0.4 of it, and some lie between.", "The hybrid's gaps of these glasses can miss those of real films by about 2 eV either way. Silica's is 9.9 eV against a measured 8.9 (Afanas'ev and Stesmans, 2000), and MgO's barriers on GaN are 2.3 eV for holes and 0.1 for electrons, against a measured 1.2 and 2.8 (Supardan and colleagues, 2019)."], "against_photoemission": "This very pair wasn't compared. In the check's SiO₂ on 4H-SiC, the insulator's conduction edge over the channel's valence edge is 0.13 eV above one group's measured value, and the barrier for holes is 0.88 eV above one group's measured value. This design may miss by another amount.", "quench_ps": 13.8, "partly_crystallised": false, "strongest_bragg_peak_of_the_cations": 0.241, "barriers_ev": {"electrons": 0.994, "holes": 3.164}, "r2scan_gap_at_one_k_point_ev": 3.096, "largest_force_left_ev_angstrom": 0.084, "structure_from_learned_potential": {"lattice_angstrom": [[9.228, 5.328, 0.0], [-9.228, 5.328, 0.0], [0.0, 0.0, 45.36]], "sites_fractional": [["Si", 0.996, 0.5037, 0.6039], ["Si", 0.1686, 0.8377, 0.6015], ["Si", 0.0043, 0.0038, 0.605], ["Si", 0.1706, 0.3427, 0.6077], ["Si", 0.3363, 0.6742, 0.6055], ["Si", 0.3339, 0.1698, 0.6044], ["Si", 0.5079, 0.5073, 0.6065], ["Si", 0.6684, 0.8381, 0.605], ["Si", 0.5062, 0.01, 0.6047], ["Si", 0.669, 0.3393, 0.6003], ["Si", 0.8368, 0.6725, 0.6039], ["Si", 0.8332, 0.1731, 0.6052], ["C", 0.1678, 0.6696, 0.5905], ["C", 0.3372, 0.0053, 0.5902], ["C", 0.1686, 0.174, 0.5917], ["C", 0.3377, 0.5059, 0.5926], ["C", 0.5015, 0.8402, 0.5911], ["C", 0.4988, 0.3371, 0.5908], ["C", 0.6693, 0.6717, 0.5904], ["C", 0.8376, 0.0063, 0.5922], ["C", 0.6696, 0.1711, 0.5888], ["C", 0.8341, 0.5056, 0.5885], ["C", 0.0026, 0.8388, 0.5895], ["C", 0.0027, 0.3376, 0.5919], ["Si", 0.167, 0.6669, 0.5487], ["Si", 0.3345, 0.0011, 0.5485], ["Si", 0.1668, 0.1685, 0.5494], ["Si", 0.3341, 0.5009, 0.5498], ["Si", 0.4999, 0.8344, 0.5492], ["Si", 0.499, 0.3341, 0.5487], ["Si", 0.6666, 0.6672, 0.5491], ["Si", 0.8343, 0.0011, 0.5495], ["Si", 0.6672, 0.1667, 0.548], ["Si", 0.8337, 0.5012, 0.5479], ["Si", 0.9999, 0.8342, 0.5483], ["Si", 0.0007, 0.3336, 0.5495], ["C", 0.1667, 0.5, 0.5349], ["C", 0.3333, 0.8333, 0.5349], ["C", 0.1667, 1.0, 0.5349], ["C", 0.3333, 0.3333, 0.5349], ["C", 0.5, 0.6667, 0.5349], ["C", 0.5, 0.1667, 0.5349], ["C", 0.6667, 0.5, 0.5349], ["C", 0.8333, 0.8333, 0.5349], ["C", 0.6667, 1.0, 0.5349], ["C", 0.8333, 0.3333, 0.5349], ["C", 0.0, 0.6667, 0.5349], ["C", 0.0, 0.1667, 0.5349], ["Si", 0.1667, 0.5, 0.4931], ["Si", 0.3333, 0.8333, 0.4931], ["Si", 0.1667, 1.0, 0.4931], ["Si", 0.3333, 0.3333, 0.4931], ["Si", 0.5, 0.6667, 0.4931], ["Si", 0.5, 0.1667, 0.4931], ["Si", 0.6667, 0.5, 0.4931], ["Si", 0.8333, 0.8333, 0.4931], ["Si", 0.6667, 1.0, 0.4931], ["Si", 0.8333, 0.3333, 0.4931], ["Si", 0.0, 0.6667, 0.4931], ["Si", 0.0, 0.1667, 0.4931], ["C", 0.1667, 0.6667, 0.4792], ["C", 0.3333, 0.0, 0.4792], ["C", 0.1667, 0.1667, 0.4792], ["C", 0.3333, 0.5, 0.4792], ["C", 0.5, 0.8333, 0.4792], ["C", 0.5, 0.3333, 0.4792], ["C", 0.6667, 0.6667, 0.4792], ["C", 0.8333, 0.0, 0.4792], ["C", 0.6667, 0.1667, 0.4792], ["C", 0.8333, 0.5, 0.4792], ["C", 0.0, 0.8333, 0.4792], ["C", 0.0, 0.3333, 0.4792], ["Si", 0.1667, 0.6667, 0.4376], ["Si", 0.3333, 0.0, 0.4376], ["Si", 0.1667, 0.1667, 0.4376], ["Si", 0.3333, 0.5, 0.4376], ["Si", 0.5, 0.8333, 0.4376], ["Si", 0.5, 0.3333, 0.4376], ["Si", 0.6667, 0.6667, 0.4376], ["Si", 0.8333, 0.0, 0.4376], ["Si", 0.6667, 0.1667, 0.4376], ["Si", 0.8333, 0.5, 0.4376], ["Si", 0.0, 0.8333, 0.4376], ["Si", 0.0, 0.3333, 0.4376], ["C", 1.0, 0.5, 0.4239], ["C", 0.1667, 0.8333, 0.4239], ["C", 0.0, 0.0, 0.4239], ["C", 0.1667, 0.3333, 0.4239], ["C", 0.3333, 0.6667, 0.4239], ["C", 0.3333, 0.1667, 0.4239], ["C", 0.5, 0.5, 0.4239], ["C", 0.6667, 0.8333, 0.4239], ["C", 0.5, 1.0, 0.4239], ["C", 0.6667, 0.3333, 0.4239], ["C", 0.8333, 0.6667, 0.4239], ["C", 0.8333, 0.1667, 0.4239], ["Si", 1.0, 0.5, 0.3821], ["Si", 0.1667, 0.8333, 0.3821], ["Si", 0.0, 0.0, 0.3821], ["Si", 0.1667, 0.3333, 0.3821], ["Si", 0.3333, 0.6667, 0.3821], ["Si", 0.3333, 0.1667, 0.3821], ["Si", 0.5, 0.5, 0.3821], ["Si", 0.6667, 0.8333, 0.3821], ["Si", 0.5, 1.0, 0.3821], ["Si", 0.6667, 0.3333, 0.3821], ["Si", 0.8333, 0.6667, 0.3821], ["Si", 0.8333, 0.1667, 0.3821], ["C", 0.1667, 0.6667, 0.3682], ["C", 0.3333, 0.0, 0.3682], ["C", 0.1667, 0.1667, 0.3682], ["C", 0.3333, 0.5, 0.3682], ["C", 0.5, 0.8333, 0.3682], ["C", 0.5, 0.3333, 0.3682], ["C", 0.6667, 0.6667, 0.3682], ["C", 0.8333, 0.0, 0.3682], ["C", 0.6667, 0.1667, 0.3682], ["C", 0.8333, 0.5, 0.3682], ["C", 0.0, 0.8333, 0.3682], ["C", 0.0, 0.3333, 0.3682], ["H", 0.1667, 0.6667, 0.3446], ["H", 0.3333, 0.0, 0.3446], ["H", 0.1667, 0.1667, 0.3446], ["H", 0.3333, 0.5, 0.3446], ["H", 0.5, 0.8333, 0.3446], ["H", 0.5, 0.3333, 0.3446], ["H", 0.6667, 0.6667, 0.3446], ["H", 0.8333, 0.0, 0.3446], ["H", 0.6667, 0.1667, 0.3446], ["H", 0.8333, 0.5, 0.3446], ["H", 0.0, 0.8333, 0.3446], ["H", 0.0, 0.3333, 0.3446], ["Si", 0.0027, 0.5056, 0.9996], ["Si", 0.1647, 0.8319, 0.0005], ["Si", 0.9977, 0.9976, 0.0002], ["Si", 0.1672, 0.3315, 0.9973], ["Si", 0.334, 0.6683, 0.0011], ["Si", 0.3315, 0.1643, 0.9985], ["Si", 0.4929, 0.5019, 0.9984], ["Si", 0.6657, 0.8334, 0.0013], ["Si", 0.5021, 0.999, 0.0018], ["Si", 0.6727, 0.3326, 0.0011], ["Si", 0.8273, 0.6639, 0.9987], ["Si", 0.8306, 0.1623, 0.9995], ["C", 0.167, 0.6684, 0.0147], ["C", 0.333, 0.9992, 0.0129], ["C", 0.1669, 0.1661, 0.0132], ["C", 0.3288, 0.498, 0.0139], ["C", 0.5003, 0.8335, 0.0154], ["C", 0.4998, 0.3338, 0.012], ["C", 0.6629, 0.6649, 0.0131], ["C", 0.8331, 0.9995, 0.0146], ["C", 0.6673, 0.1647, 0.015], ["C", 0.8354, 0.5028, 0.0139], ["C", 0.9967, 0.8297, 0.0134], ["C", 0.9989, 0.3331, 0.0112], ["Si", 0.1664, 0.6669, 0.0558], ["Si", 0.3331, 0.0, 0.0554], ["Si", 0.1672, 0.1673, 0.0549], ["Si", 0.3324, 0.499, 0.0552], ["Si", 0.5002, 0.8333, 0.0562], ["Si", 0.4994, 0.3336, 0.0546], ["Si", 0.6659, 0.666, 0.0552], ["Si", 0.8334, 0.0002, 0.0557], ["Si", 0.6671, 0.1662, 0.056], ["Si", 0.8341, 0.5011, 0.0554], ["Si", 0.999, 0.8321, 0.0553], ["Si", 0.0, 0.3333, 0.0545], ["C", 0.1667, 0.5, 0.0693], ["C", 0.3333, 0.8333, 0.0693], ["C", 0.1667, 1.0, 0.0693], ["C", 0.3333, 0.3333, 0.0693], ["C", 0.5, 0.6667, 0.0693], ["C", 0.5, 0.1667, 0.0693], ["C", 0.6667, 0.5, 0.0693], ["C", 0.8333, 0.8333, 0.0693], ["C", 0.6667, 1.0, 0.0693], ["C", 0.8333, 0.3333, 0.0693], ["C", 0.0, 0.6667, 0.0693], ["C", 0.0, 0.1667, 0.0693], ["Si", 0.1667, 0.5, 0.111], ["Si", 0.3333, 0.8333, 0.111], ["Si", 0.1667, 1.0, 0.111], ["Si", 0.3333, 0.3333, 0.111], ["Si", 0.5, 0.6667, 0.111], ["Si", 0.5, 0.1667, 0.111], ["Si", 0.6667, 0.5, 0.111], ["Si", 0.8333, 0.8333, 0.111], ["Si", 0.6667, 1.0, 0.111], ["Si", 0.8333, 0.3333, 0.111], ["Si", 0.0, 0.6667, 0.111], ["Si", 0.0, 0.1667, 0.111], ["C", 0.1667, 0.6667, 0.1249], ["C", 0.3333, 0.0, 0.1249], ["C", 0.1667, 0.1667, 0.1249], ["C", 0.3333, 0.5, 0.1249], ["C", 0.5, 0.8333, 0.1249], ["C", 0.5, 0.3333, 0.1249], ["C", 0.6667, 0.6667, 0.1249], ["C", 0.8333, 0.0, 0.1249], ["C", 0.6667, 0.1667, 0.1249], ["C", 0.8333, 0.5, 0.1249], ["C", 0.0, 0.8333, 0.1249], ["C", 0.0, 0.3333, 0.1249], ["Si", 0.1667, 0.6667, 0.1665], ["Si", 0.3333, 0.0, 0.1665], ["Si", 0.1667, 0.1667, 0.1665], ["Si", 0.3333, 0.5, 0.1665], ["Si", 0.5, 0.8333, 0.1665], ["Si", 0.5, 0.3333, 0.1665], ["Si", 0.6667, 0.6667, 0.1665], ["Si", 0.8333, 0.0, 0.1665], ["Si", 0.6667, 0.1667, 0.1665], ["Si", 0.8333, 0.5, 0.1665], ["Si", 0.0, 0.8333, 0.1665], ["Si", 0.0, 0.3333, 0.1665], ["C", 1.0, 0.5, 0.1803], ["C", 0.1667, 0.8333, 0.1803], ["C", 0.0, 0.0, 0.1803], ["C", 0.1667, 0.3333, 0.1803], ["C", 0.3333, 0.6667, 0.1803], ["C", 0.3333, 0.1667, 0.1803], ["C", 0.5, 0.5, 0.1803], ["C", 0.6667, 0.8333, 0.1803], ["C", 0.5, 1.0, 0.1803], ["C", 0.6667, 0.3333, 0.1803], ["C", 0.8333, 0.6667, 0.1803], ["C", 0.8333, 0.1667, 0.1803], ["Si", 1.0, 0.5, 0.222], ["Si", 0.1667, 0.8333, 0.222], ["Si", 0.0, 0.0, 0.222], ["Si", 0.1667, 0.3333, 0.222], ["Si", 0.3333, 0.6667, 0.222], ["Si", 0.3333, 0.1667, 0.222], ["Si", 0.5, 0.5, 0.222], ["Si", 0.6667, 0.8333, 0.222], ["Si", 0.5, 1.0, 0.222], ["Si", 0.6667, 0.3333, 0.222], ["Si", 0.8333, 0.6667, 0.222], ["Si", 0.8333, 0.1667, 0.222], ["C", 0.1667, 0.6667, 0.2359], ["C", 0.3333, 0.0, 0.2359], ["C", 0.1667, 0.1667, 0.2359], ["C", 0.3333, 0.5, 0.2359], ["C", 0.5, 0.8333, 0.2359], ["C", 0.5, 0.3333, 0.2359], ["C", 0.6667, 0.6667, 0.2359], ["C", 0.8333, 0.0, 0.2359], ["C", 0.6667, 0.1667, 0.2359], ["C", 0.8333, 0.5, 0.2359], ["C", 0.0, 0.8333, 0.2359], ["C", 0.0, 0.3333, 0.2359], ["H", 0.1667, 0.6667, 0.2595], ["H", 0.3333, 0.0, 0.2595], ["H", 0.1667, 0.1667, 0.2595], ["H", 0.3333, 0.5, 0.2595], ["H", 0.5, 0.8333, 0.2595], ["H", 0.5, 0.3333, 0.2595], ["H", 0.6667, 0.6667, 0.2595], ["H", 0.8333, 0.0, 0.2595], ["H", 0.6667, 0.1667, 0.2595], ["H", 0.8333, 0.5, 0.2595], ["H", 0.0, 0.8333, 0.2595], ["H", 0.0, 0.3333, 0.2595], ["O", 0.4783, 0.8181, 0.8342], ["Si", 0.0914, 0.6805, 0.9428], ["O", 0.1967, 0.6468, 0.8412], ["O", 0.2819, 0.7877, 0.7062], ["Y", 0.9746, 0.1917, 0.8169], ["Y", 0.3268, 0.4903, 0.8416], ["O", 0.1788, 0.9599, 0.6879], ["O", 0.1636, 0.8282, 0.9632], ["Y", 0.7465, 0.5168, 0.6721], ["O", 0.634, 0.2447, 0.8253], ["O", 0.341, 0.9017, 0.8714], ["O", 0.4854, 0.0746, 0.7748], ["Y", 0.6314, 0.225, 0.7346], ["O", 0.1759, 0.3548, 0.6445], ["Si", 0.2627, 0.0087, 0.8674], ["O", 0.2184, 0.0097, 0.9014], ["O", 0.0926, 0.3459, 0.8545], ["Si", 0.0826, 0.8962, 0.8124], ["Si", 0.8116, 0.6674, 0.9262], ["O", 0.0747, 0.2394, 0.7693], ["O", 0.3199, 0.5189, 0.6942], ["O", 0.703, 0.6694, 0.6989], ["O", 0.7396, 0.7345, 0.8544], ["Si", 0.1733, 0.9979, 0.6537], ["O", 0.2223, 0.9424, 0.7436], ["O", 0.809, 0.1833, 0.6413], ["Y", 0.6161, 0.3419, 0.8723], ["O", 0.2139, 0.7047, 0.919], ["O", 0.7827, 0.9522, 0.704], ["O", 0.4494, 0.0739, 0.7108], ["O", 0.3776, 0.1561, 0.8515], ["Y", 0.5237, 0.6804, 0.6701], ["O", 0.3106, 0.7913, 0.775], ["Si", 0.6644, 0.9875, 0.9503], ["O", 0.3316, 0.1545, 0.9616], ["O", 0.8626, 0.2802, 0.7309], ["Y", 0.0272, 0.5489, 0.8809], ["O", 0.2609, 0.3374, 0.8978], ["O", 0.2472, 0.0012, 0.7983], ["O", 0.5264, 0.5125, 0.6426], ["Y", 0.1333, 0.1189, 0.9323], ["O", 0.1727, 0.8529, 0.6386], ["Si", 0.691, 0.6231, 0.8279], ["O", 0.5159, 0.1933, 0.9085], ["Y", 0.7722, 0.9227, 0.8826], ["O", 0.6772, 0.3668, 0.7752], ["Y", 0.6145, 0.0201, 0.8143], ["O", 0.6868, 0.2663, 0.686], ["Si", 0.9739, 0.4449, 0.7189], ["O", 0.5209, 0.9964, 0.9649], ["O", 0.8052, 0.1323, 0.9633], ["O", 0.314, 0.1431, 0.6408], ["Y", 0.4343, 0.2465, 0.8038], ["O", 0.232, 0.2779, 0.8148], ["O", 0.0214, 0.5373, 0.9636], ["Si", 0.6708, 0.1959, 0.654], ["O", 0.9841, 0.5102, 0.639], ["O", 0.6796, 0.5221, 0.9106], ["Y", 0.3336, 0.6507, 0.7379], ["O", 0.8462, 0.6718, 0.6392], ["O", 0.7009, 0.7145, 0.7976], ["O", 0.1747, 0.3273, 0.9611], ["O", 0.3315, 0.6799, 0.6419], ["O", 0.6606, 0.8471, 0.9652], ["Si", 0.8123, 0.8721, 0.784], ["Si", 0.094, 0.2975, 0.8888], ["O", 0.9944, 0.9921, 0.9651], ["O", 0.337, 0.6775, 0.966], ["O", 0.0905, 0.5306, 0.745], ["O", 0.5259, 0.4787, 0.8327], ["O", 0.1138, 0.9178, 0.8477], ["O", 0.6599, 0.8376, 0.64], ["O", 0.9151, 0.5444, 0.7045], ["Si", 0.3162, 0.9445, 0.7717], ["O", 0.7797, 0.5321, 0.8236], ["Si", 0.1772, 0.3747, 0.6807], ["O", 0.5281, 0.0471, 0.6411], ["Si", 0.289, 0.9441, 0.7111], ["O", 0.0294, 0.7415, 0.7992], ["O", 0.4779, 0.5019, 0.9623], ["Si", 0.7224, 0.8002, 0.7208], ["O", 0.0304, 0.9983, 0.6413], ["Y", 0.2993, 0.5337, 0.9306], ["O", 0.8262, 0.3927, 0.8726], ["O", 0.6253, 0.9646, 0.9158], ["Si", 0.2404, 0.341, 0.7805], ["Si", 0.3502, 0.7616, 0.858], ["O", 0.6694, 0.3336, 0.6365], ["O", 0.9084, 0.378, 0.8047], ["Y", 0.1428, 0.6588, 0.6676], ["Y", 0.5381, 0.3492, 0.9422], ["O", 0.7887, 0.063, 0.8434], ["O", 0.9691, 0.9536, 0.8031], ["O", 0.3692, 0.3301, 0.7655], ["O", 0.5565, 0.7464, 0.7307], ["O", 0.7701, 1.0, 0.7844], ["O", 0.0751, 0.4136, 0.9086], ["O", 0.3725, 0.653, 0.8801], ["O", 0.9637, 0.6606, 0.9191], ["O", 0.8103, 0.6537, 0.9626], ["Y", 0.9524, 0.1268, 0.7278], ["Y", 0.3917, 0.9719, 0.9233], ["O", 0.2739, 0.5082, 0.7878], ["O", 0.6902, 0.3289, 0.9661], ["O", 0.8325, 0.8167, 0.9147], ["O", 0.8394, 0.8497, 0.7494], ["Y", 0.1062, 0.5933, 0.7933], ["Si", 0.759, 0.3852, 0.8064], ["O", 0.9877, 0.1273, 0.8956], ["O", 0.0589, 0.4288, 0.6896], ["O", 0.1269, 0.2279, 0.6981]]}, "structure_after_r2scan": {"lattice_angstrom": [[9.228, 5.328, 0.0], [-9.228, 5.328, 0.0], [0.0, 0.0, 45.36]], "sites_fractional": [["Si", 0.995, 0.5017, 0.6044], ["Si", 0.168, 0.8349, 0.602], ["Si", 0.0042, 0.0011, 0.605], ["Si", 0.1691, 0.3392, 0.6063], ["Si", 0.338, 0.6718, 0.6043], ["Si", 0.333, 0.1665, 0.6043], ["Si", 0.5052, 0.503, 0.6054], ["Si", 0.6682, 0.836, 0.6052], ["Si", 0.5049, 0.0068, 0.6044], ["Si", 0.6673, 0.3357, 0.6004], ["Si", 0.8352, 0.6711, 0.6034], ["Si", 0.8323, 0.1701, 0.6049], ["C", 0.1672, 0.6672, 0.5908], ["C", 0.3361, 0.0022, 0.5902], ["C", 0.1681, 0.1716, 0.5915], ["C", 0.336, 0.5027, 0.5916], ["C", 0.5025, 0.8389, 0.5907], ["C", 0.4981, 0.3335, 0.5905], ["C", 0.6679, 0.6698, 0.5901], ["C", 0.8374, 0.004, 0.5923], ["C", 0.6687, 0.1688, 0.5887], ["C", 0.833, 0.503, 0.5889], ["C", 0.0026, 0.8368, 0.5895], ["C", 0.0012, 0.3359, 0.5919], ["Si", 0.1666, 0.6665, 0.5488], ["Si", 0.3343, 0.0004, 0.5485], ["Si", 0.1667, 0.1679, 0.5493], ["Si", 0.3339, 0.5003, 0.5494], ["Si", 0.5004, 0.8344, 0.549], ["Si", 0.4988, 0.3333, 0.5486], ["Si", 0.6664, 0.667, 0.5489], ["Si", 0.8344, 0.0007, 0.5495], ["Si", 0.667, 0.1663, 0.548], ["Si", 0.8335, 0.5007, 0.5481], ["Si", 0.0, 0.8339, 0.5483], ["Si", 0.0002, 0.3335, 0.5494], ["C", 0.1667, 0.5, 0.5349], ["C", 0.3333, 0.8333, 0.5349], ["C", 0.1667, 1.0, 0.5349], ["C", 0.3333, 0.3333, 0.5349], ["C", 0.5, 0.6667, 0.5349], ["C", 0.5, 0.1667, 0.5349], ["C", 0.6667, 0.5, 0.5349], ["C", 0.8333, 0.8333, 0.5349], ["C", 0.6667, 1.0, 0.5349], ["C", 0.8333, 0.3333, 0.5349], ["C", 0.0, 0.6667, 0.5349], ["C", 0.0, 0.1667, 0.5349], ["Si", 0.1667, 0.5, 0.4931], ["Si", 0.3333, 0.8333, 0.4931], ["Si", 0.1667, 1.0, 0.4931], ["Si", 0.3333, 0.3333, 0.4931], ["Si", 0.5, 0.6667, 0.4931], ["Si", 0.5, 0.1667, 0.4931], ["Si", 0.6667, 0.5, 0.4931], ["Si", 0.8333, 0.8333, 0.4931], ["Si", 0.6667, 1.0, 0.4931], ["Si", 0.8333, 0.3333, 0.4931], ["Si", 0.0, 0.6667, 0.4931], ["Si", 0.0, 0.1667, 0.4931], ["C", 0.1667, 0.6667, 0.4792], ["C", 0.3333, 0.0, 0.4792], ["C", 0.1667, 0.1667, 0.4792], ["C", 0.3333, 0.5, 0.4792], ["C", 0.5, 0.8333, 0.4792], ["C", 0.5, 0.3333, 0.4792], ["C", 0.6667, 0.6667, 0.4792], ["C", 0.8333, 0.0, 0.4792], ["C", 0.6667, 0.1667, 0.4792], ["C", 0.8333, 0.5, 0.4792], ["C", 0.0, 0.8333, 0.4792], ["C", 0.0, 0.3333, 0.4792], ["Si", 0.1667, 0.6667, 0.4376], ["Si", 0.3333, 0.0, 0.4376], ["Si", 0.1667, 0.1667, 0.4376], ["Si", 0.3333, 0.5, 0.4376], ["Si", 0.5, 0.8333, 0.4376], ["Si", 0.5, 0.3333, 0.4376], ["Si", 0.6667, 0.6667, 0.4376], ["Si", 0.8333, 0.0, 0.4376], ["Si", 0.6667, 0.1667, 0.4376], ["Si", 0.8333, 0.5, 0.4376], ["Si", 0.0, 0.8333, 0.4376], ["Si", 0.0, 0.3333, 0.4376], ["C", 1.0, 0.5, 0.4239], ["C", 0.1667, 0.8333, 0.4239], ["C", 0.0, 0.0, 0.4239], ["C", 0.1667, 0.3333, 0.4239], ["C", 0.3333, 0.6667, 0.4239], ["C", 0.3333, 0.1667, 0.4239], ["C", 0.5, 0.5, 0.4239], ["C", 0.6667, 0.8333, 0.4239], ["C", 0.5, 1.0, 0.4239], ["C", 0.6667, 0.3333, 0.4239], ["C", 0.8333, 0.6667, 0.4239], ["C", 0.8333, 0.1667, 0.4239], ["Si", 1.0, 0.5, 0.3821], ["Si", 0.1667, 0.8333, 0.3821], ["Si", 0.0, 0.0, 0.3821], ["Si", 0.1667, 0.3333, 0.3821], ["Si", 0.3333, 0.6667, 0.3821], ["Si", 0.3333, 0.1667, 0.3821], ["Si", 0.5, 0.5, 0.3821], ["Si", 0.6667, 0.8333, 0.3821], ["Si", 0.5, 1.0, 0.3821], ["Si", 0.6667, 0.3333, 0.3821], ["Si", 0.8333, 0.6667, 0.3821], ["Si", 0.8333, 0.1667, 0.3821], ["C", 0.1667, 0.6667, 0.3682], ["C", 0.3333, 0.0, 0.3682], ["C", 0.1667, 0.1667, 0.3682], ["C", 0.3333, 0.5, 0.3682], ["C", 0.5, 0.8333, 0.3682], ["C", 0.5, 0.3333, 0.3682], ["C", 0.6667, 0.6667, 0.3682], ["C", 0.8333, 0.0, 0.3682], ["C", 0.6667, 0.1667, 0.3682], ["C", 0.8333, 0.5, 0.3682], ["C", 0.0, 0.8333, 0.3682], ["C", 0.0, 0.3333, 0.3682], ["H", 0.1667, 0.6667, 0.3446], ["H", 0.3333, 0.0, 0.3446], ["H", 0.1667, 0.1667, 0.3446], ["H", 0.3333, 0.5, 0.3446], ["H", 0.5, 0.8333, 0.3446], ["H", 0.5, 0.3333, 0.3446], ["H", 0.6667, 0.6667, 0.3446], ["H", 0.8333, 0.0, 0.3446], ["H", 0.6667, 0.1667, 0.3446], ["H", 0.8333, 0.5, 0.3446], ["H", 0.0, 0.8333, 0.3446], ["H", 0.0, 0.3333, 0.3446], ["Si", 0.0008, 0.5015, 0.0], ["Si", 0.1631, 0.8283, 0.0004], ["Si", 0.9955, 0.9944, 0.0005], ["Si", 0.1652, 0.3277, 0.9975], ["Si", 0.3333, 0.6663, 0.001], ["Si", 0.3292, 0.1606, 0.999], ["Si", 0.4924, 0.4989, 0.9982], ["Si", 0.6651, 0.8314, 0.0015], ["Si", 0.5014, 0.9967, 0.0021], ["Si", 0.6712, 0.33, 0.001], ["Si", 0.8262, 0.6606, 0.9989], ["Si", 0.8292, 0.16, 0.9996], ["C", 0.1659, 0.6656, 0.0145], ["C", 0.3316, 0.9958, 0.0128], ["C", 0.1651, 0.1631, 0.0133], ["C", 0.3283, 0.4959, 0.0136], ["C", 0.4992, 0.8311, 0.0154], ["C", 0.4985, 0.3312, 0.012], ["C", 0.6623, 0.6628, 0.013], ["C", 0.8322, 0.9975, 0.0148], ["C", 0.6663, 0.1629, 0.015], ["C", 0.8342, 0.4999, 0.014], ["C", 0.9959, 0.827, 0.0133], ["C", 0.9978, 0.3304, 0.0113], ["Si", 0.1663, 0.6665, 0.0557], ["Si", 0.3328, 0.9992, 0.0554], ["Si", 0.1668, 0.1667, 0.055], ["Si", 0.3322, 0.4987, 0.0551], ["Si", 0.4999, 0.8329, 0.0562], ["Si", 0.4992, 0.3332, 0.0546], ["Si", 0.6657, 0.6657, 0.0551], ["Si", 0.8332, 0.9998, 0.0558], ["Si", 0.667, 0.1659, 0.056], ["Si", 0.8339, 0.5006, 0.0554], ["Si", 0.9988, 0.8315, 0.0552], ["Si", 0.9996, 0.3326, 0.0546], ["C", 0.1667, 0.5, 0.0693], ["C", 0.3333, 0.8333, 0.0693], ["C", 0.1667, 1.0, 0.0693], ["C", 0.3333, 0.3333, 0.0693], ["C", 0.5, 0.6667, 0.0693], ["C", 0.5, 0.1667, 0.0693], ["C", 0.6667, 0.5, 0.0693], ["C", 0.8333, 0.8333, 0.0693], ["C", 0.6667, 1.0, 0.0693], ["C", 0.8333, 0.3333, 0.0693], ["C", 0.0, 0.6667, 0.0693], ["C", 0.0, 0.1667, 0.0693], ["Si", 0.1667, 0.5, 0.111], ["Si", 0.3333, 0.8333, 0.111], ["Si", 0.1667, 1.0, 0.111], ["Si", 0.3333, 0.3333, 0.111], ["Si", 0.5, 0.6667, 0.111], ["Si", 0.5, 0.1667, 0.111], ["Si", 0.6667, 0.5, 0.111], ["Si", 0.8333, 0.8333, 0.111], ["Si", 0.6667, 1.0, 0.111], ["Si", 0.8333, 0.3333, 0.111], ["Si", 0.0, 0.6667, 0.111], ["Si", 0.0, 0.1667, 0.111], ["C", 0.1667, 0.6667, 0.1249], ["C", 0.3333, 0.0, 0.1249], ["C", 0.1667, 0.1667, 0.1249], ["C", 0.3333, 0.5, 0.1249], ["C", 0.5, 0.8333, 0.1249], ["C", 0.5, 0.3333, 0.1249], ["C", 0.6667, 0.6667, 0.1249], ["C", 0.8333, 0.0, 0.1249], ["C", 0.6667, 0.1667, 0.1249], ["C", 0.8333, 0.5, 0.1249], ["C", 0.0, 0.8333, 0.1249], ["C", 0.0, 0.3333, 0.1249], ["Si", 0.1667, 0.6667, 0.1665], ["Si", 0.3333, 0.0, 0.1665], ["Si", 0.1667, 0.1667, 0.1665], ["Si", 0.3333, 0.5, 0.1665], ["Si", 0.5, 0.8333, 0.1665], ["Si", 0.5, 0.3333, 0.1665], ["Si", 0.6667, 0.6667, 0.1665], ["Si", 0.8333, 0.0, 0.1665], ["Si", 0.6667, 0.1667, 0.1665], ["Si", 0.8333, 0.5, 0.1665], ["Si", 0.0, 0.8333, 0.1665], ["Si", 0.0, 0.3333, 0.1665], ["C", 1.0, 0.5, 0.1803], ["C", 0.1667, 0.8333, 0.1803], ["C", 0.0, 0.0, 0.1803], ["C", 0.1667, 0.3333, 0.1803], ["C", 0.3333, 0.6667, 0.1803], ["C", 0.3333, 0.1667, 0.1803], ["C", 0.5, 0.5, 0.1803], ["C", 0.6667, 0.8333, 0.1803], ["C", 0.5, 1.0, 0.1803], ["C", 0.6667, 0.3333, 0.1803], ["C", 0.8333, 0.6667, 0.1803], ["C", 0.8333, 0.1667, 0.1803], ["Si", 1.0, 0.5, 0.222], ["Si", 0.1667, 0.8333, 0.222], ["Si", 0.0, 0.0, 0.222], ["Si", 0.1667, 0.3333, 0.222], ["Si", 0.3333, 0.6667, 0.222], ["Si", 0.3333, 0.1667, 0.222], ["Si", 0.5, 0.5, 0.222], ["Si", 0.6667, 0.8333, 0.222], ["Si", 0.5, 1.0, 0.222], ["Si", 0.6667, 0.3333, 0.222], ["Si", 0.8333, 0.6667, 0.222], ["Si", 0.8333, 0.1667, 0.222], ["C", 0.1667, 0.6667, 0.2359], ["C", 0.3333, 0.0, 0.2359], ["C", 0.1667, 0.1667, 0.2359], ["C", 0.3333, 0.5, 0.2359], ["C", 0.5, 0.8333, 0.2359], ["C", 0.5, 0.3333, 0.2359], ["C", 0.6667, 0.6667, 0.2359], ["C", 0.8333, 0.0, 0.2359], ["C", 0.6667, 0.1667, 0.2359], ["C", 0.8333, 0.5, 0.2359], ["C", 0.0, 0.8333, 0.2359], ["C", 0.0, 0.3333, 0.2359], ["H", 0.1667, 0.6667, 0.2595], ["H", 0.3333, 0.0, 0.2595], ["H", 0.1667, 0.1667, 0.2595], ["H", 0.3333, 0.5, 0.2595], ["H", 0.5, 0.8333, 0.2595], ["H", 0.5, 0.3333, 0.2595], ["H", 0.6667, 0.6667, 0.2595], ["H", 0.8333, 0.0, 0.2595], ["H", 0.6667, 0.1667, 0.2595], ["H", 0.8333, 0.5, 0.2595], ["H", 0.0, 0.8333, 0.2595], ["H", 0.0, 0.3333, 0.2595], ["O", 0.5006, 0.8183, 0.8388], ["Si", 0.0862, 0.6698, 0.9428], ["O", 0.2165, 0.6122, 0.8419], ["O", 0.2886, 0.789, 0.7049], ["Y", 0.9864, 0.1636, 0.8142], ["Y", 0.3292, 0.4378, 0.8535], ["O", 0.1785, 0.9582, 0.6884], ["O", 0.1609, 0.8199, 0.9626], ["Y", 0.7718, 0.5134, 0.6699], ["O", 0.6443, 0.2221, 0.827], ["O", 0.3308, 0.8688, 0.8721], ["O", 0.4899, 0.062, 0.7748], ["Y", 0.622, 0.2303, 0.7356], ["O", 0.1696, 0.3491, 0.6431], ["Si", 0.2577, 0.9794, 0.8677], ["O", 0.2126, 0.9864, 0.9014], ["O", 0.0862, 0.3008, 0.8538], ["Si", 0.0851, 0.8597, 0.8123], ["Si", 0.8053, 0.6533, 0.9265], ["O", 0.0904, 0.223, 0.7669], ["O", 0.2991, 0.5266, 0.6904], ["O", 0.7104, 0.6488, 0.6969], ["O", 0.7406, 0.7102, 0.8577], ["Si", 0.1737, 0.9941, 0.654], ["O", 0.2232, 0.925, 0.7444], ["O", 0.8081, 0.1786, 0.641], ["Y", 0.6233, 0.3138, 0.8738], ["O", 0.2059, 0.6877, 0.9187], ["O", 0.8361, 0.9416, 0.7086], ["O", 0.4471, 0.0734, 0.7117], ["O", 0.3712, 0.129, 0.852], ["Y", 0.5287, 0.6707, 0.6689], ["O", 0.324, 0.7783, 0.7747], ["Si", 0.6645, 0.9851, 0.9505], ["O", 0.3253, 0.1477, 0.9622], ["O", 0.8517, 0.2799, 0.7346], ["Y", 0.0239, 0.5462, 0.8797], ["O", 0.2504, 0.3158, 0.897], ["O", 0.2495, 0.9738, 0.7993], ["O", 0.5168, 0.5028, 0.6413], ["Y", 0.1294, 0.1006, 0.9327], ["O", 0.1729, 0.8473, 0.6393], ["Si", 0.6941, 0.5953, 0.8321], ["O", 0.5076, 0.173, 0.9096], ["Y", 0.7582, 0.901, 0.8824], ["O", 0.6798, 0.3566, 0.7793], ["Y", 0.6266, 0.0008, 0.813], ["O", 0.6898, 0.2573, 0.6864], ["Si", 0.9742, 0.4299, 0.719], ["O", 0.5209, 0.9939, 0.965], ["O", 0.8043, 0.1303, 0.9633], ["O", 0.3138, 0.1382, 0.6407], ["Y", 0.4417, 0.226, 0.8053], ["O", 0.2504, 0.2872, 0.8126], ["O", 0.0187, 0.5284, 0.9637], ["Si", 0.6688, 0.1881, 0.6541], ["O", 0.9834, 0.5098, 0.6401], ["O", 0.6773, 0.5052, 0.9108], ["Y", 0.3458, 0.6502, 0.7354], ["O", 0.8433, 0.6743, 0.6386], ["O", 0.6964, 0.6789, 0.8017], ["O", 0.1709, 0.3204, 0.9612], ["O", 0.3407, 0.6779, 0.6404], ["O", 0.6606, 0.8453, 0.9654], ["Si", 0.8056, 0.8272, 0.7842], ["Si", 0.0761, 0.2737, 0.8892], ["O", 0.9896, 0.9856, 0.9654], ["O", 0.3365, 0.6755, 0.9657], ["O", 0.1, 0.5201, 0.743], ["O", 0.5332, 0.446, 0.838], ["O", 0.1093, 0.8863, 0.8479], ["O", 0.6613, 0.8352, 0.6403], ["O", 0.944, 0.5423, 0.701], ["Si", 0.3222, 0.9285, 0.7717], ["O", 0.7904, 0.5105, 0.8287], ["Si", 0.1794, 0.362, 0.6789], ["O", 0.5264, 0.0406, 0.641], ["Si", 0.2883, 0.9401, 0.711], ["O", 0.0435, 0.7034, 0.8015], ["O", 0.4763, 0.4949, 0.962], ["Si", 0.7352, 0.7782, 0.7196], ["O", 0.0316, 0.9952, 0.6413], ["Y", 0.2933, 0.5218, 0.9324], ["O", 0.8338, 0.3667, 0.8759], ["O", 0.621, 0.9562, 0.9161], ["Si", 0.2612, 0.3296, 0.7766], ["Si", 0.3611, 0.7379, 0.8594], ["O", 0.6668, 0.3259, 0.6368], ["O", 0.9181, 0.3602, 0.8054], ["Y", 0.1612, 0.6528, 0.6671], ["Y", 0.53, 0.3355, 0.9422], ["O", 0.8023, 0.0418, 0.8417], ["O", 0.9692, 0.9103, 0.8012], ["O", 0.3804, 0.2924, 0.7645], ["O", 0.5665, 0.7459, 0.7213], ["O", 0.771, 0.96, 0.784], ["O", 0.0784, 0.4084, 0.9058], ["O", 0.3907, 0.639, 0.8831], ["O", 0.9596, 0.6511, 0.9189], ["O", 0.8087, 0.645, 0.9628], ["Y", 0.9791, 0.1498, 0.7229], ["Y", 0.3859, 0.9502, 0.9242], ["O", 0.3002, 0.4984, 0.775], ["O", 0.6859, 0.3254, 0.966], ["O", 0.8225, 0.8017, 0.9153], ["O", 0.8054, 0.7698, 0.7514], ["Y", 0.128, 0.5639, 0.7923], ["Si", 0.7695, 0.368, 0.809], ["O", 0.9721, 0.1091, 0.8992], ["O", 0.0307, 0.3582, 0.6927], ["O", 0.1725, 0.2291, 0.6961]]}, "definitions": "The barrier for holes is the channel's valence edge less the insulator's, and that for electrons is the insulator's conduction edge less the channel's. By our own rule, the glass's valence edge passes over one filled level for every 20 anions, which in oxides usually puts it 0.2 to 0.7 eV under the highest, and with nitrogen can put it further. Its conduction edge passes over up to as many empty levels that are spread over fewer than ten atoms.", "run_times": ["r²SCAN and HSE06 on the channel's crystal (8 atoms): 8 s on 16 vCPUs (Intel Xeon).", "melt, quench and vibrations of the glass with PET-MAD, 6 runs (110 atoms): 1,613 to 2,934 s each on 4 vCPUs (AMD EPYC).", "r²SCAN relaxation of the glass in the DFT code, 6 runs (110 atoms): 93 to 789 s each on 16 vCPUs (AMD EPYC, Intel Xeon).", "levels of the glass in the DFT code, once with HSE06 and twice with dielectric-dependent PBE0, 6 runs (110 atoms): 239 to 396 s each on 16 vCPUs (AMD EPYC, Intel Xeon).", "melt and quench of the insulator on the channel with PET-MAD, 10 runs (279 atoms): 650 to 1,751 s each on 16 vCPUs (AMD EPYC, Intel Xeon).", "r²SCAN relaxation of the stack in the DFT code, 10 runs (375 atoms): 175 to 555 s each on 16 vCPUs (AMD EPYC, Intel Xeon)."]}